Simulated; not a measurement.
{"formula": "RbSrNpBr6", "space_group": "P-31c", "property": "magnetic ordering temperature, exchange couplings and magnons", "method": {"name": "r²SCAN+U (U = 1 eV on Np) fit to collinear orders' energies, with a classical Monte Carlo", "program": "The DFT code and UppASD 6.0.2", "known_error": "Our tests had too few crystals with such spins to give its error."}, "notes": ["These values belong to the calculated collinear order, which may well not be the real one, and another order would have others.", "The couplings are from the energies of collinear orders, with the relaxed crystal held. 9 runs were made, in cells of up to 36 atoms. The k-meshes have 9 to 18 points.", "The remaining notes are on the crystal's structure and ground state.", "The ground state's moments on neptunium are the spins alone, without the orbital moments that spin–orbit coupling brings. The real moments on neptunium, and their order, may be quite different, or they may vanish.", "With spin–orbit coupling a gap in r²SCAN+U is usually too narrow, so it needn't be nearer the real one than the gap without.", "r²SCAN+U can choose the wrong magnetic order, or give one to a crystal that really has none."], "caution": "Some of these results are doubtful; see the notes after them.", "values": {"curie_temperature_K": null}, "structure": {"cell": {"a": 7.841, "c": 14.26}, "sites": [["Rb", "2b", 0, 0, 0], ["Sr", "2c", "1/3", "2/3", 0.25], ["Np", "2d", "2/3", "1/3", 0.25], ["Br", "12i", 0.0126, 0.3735, 0.6348]], "relaxed_in": "r²SCAN+U (U = 1 eV on Np)", "starting_structure": "a calculated one from the Alexandria database"}, "ground_state": {"method": "r²SCAN+U", "program": "dft", "energy_above_hull_meV_per_atom": 36, "magnetic_order": "ferromagnetic", "kind_of_order_is_decided_in_this_method": false}, "notes_on_the_results": {"notes": ["The fit is too poor for any of the figures below to be given as a value. Such a misfit comes from couplings of more than two spins, from orbitals that are filled differently in different orders, or from longer couplings than could be fitted.", "They are fitted to E = −Σ J e·e over pairs of unit vectors, so a positive J favours parallel spins. There are 2 couplings, out to 8.4 Å, which take in those of longer bonds. Of the couplings, 1 is too small to tell from none, and taken as none. The fit misses the energies by 0.00 meV per spin, where those energies span 0.01 meV per spin. The spins are Np 4.0 μB, by the orders' net moments. Spin–orbit coupling is left out, and the functional describes the f moments of Np badly, so what follows may be far from the truth.", "No coupling reaches 0.01 meV, so its spins are as good as free, and there are no values.", "The remaining notes are on the crystal's structure and ground state.", "The magnetic order is undecided, since the lowest states are too close to rank with confidence. The spins lie 7.8 Å or more apart and hardly couple, so they would be paramagnetic at all but the lowest temperatures."]}, "run_times": {"this_property": ["r²SCAN+U single point, 2 runs (18 atoms, 18 k-points, spin-polarised): 1.9 to 2.4 min each on 4 vCPUs (Intel Xeon).", "r²SCAN+U single point, 7 runs (36 atoms, spin-polarised): from 22 s (9 k-points) to 92 s (12 k-points) on 16 vCPUs, summing to 6.7 min.", "Together these used 2.1 vCPU-hours."]}}